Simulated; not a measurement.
{"material": "amorphous Y₀.₆Al₀.₄O₁.₅ on SiGe", "family": "amorphous insulators on silicon, germanium and other cubic channels", "design": {"channel": "SiGe", "host": "Y", "guest": "Al", "share": 0.4, "nitrogen": 0}, "what": "one periodic stack of amorphous Y₀.₆Al₀.₄O₁.₅ and SiGe(001), with two interfaces", "formula": "Al20Y30Ge44O91Si44", "method": "A stack is periodic, with two abrupt interfaces on SiGe(001), and has no native oxide, interlayer, hydrogen or fixed charge. The insulator has just enough extra anions to take the electrons of the faces' cut bonds. The channel is an unstrained, ordered cell of eight atoms, and not a random alloy. The insulator was melted and quenched between the faces by the learned potential PET-MAD, with every mass set to 25 u, under restraints that keep the channel whole, its back bonds free of anions, the anions apart and the film unpolarised. Then r²SCAN relaxed it for up to about eight steps at one k-point, with the channel's inner planes held, and lined up the two sides by the potentials at their atoms. The insulator's edges are medians over 6 cells of the glass alone, which PET-MAD quenched and r²SCAN relaxed. They are from PBE0 with 1/ε∞ of exact exchange, in one snapshot of PET-MAD's zero-point and 300 K vibrations. The channel's edges are HSE06's at r²SCAN's lattice, with the valence edge raised as spin–orbit coupling raises r²SCAN's. The code is our DFT code, but for the channel's lattice and spin–orbit shift and the glass's ε∞, which are VASP's.", "check_against_measurements": {"summary": "This method failed its check, against internal photoemission from one group on 12 channels and photoemission from seven groups on silicon. Between channels, a change in the insulator's conduction edge over the channel's valence edge was 0.68 eV off (root mean square), where 0.5 was allowed and predicting no change gives 0.70. A change of insulator was 0.69 eV off for electrons, against 0.64, and 0.87 for holes, against 0.92. Without silica, both were about twice as far off as predicting no change. Against internal photoemission, the conduction edges of insulators other than silica lay 0.5 eV too low on silicon, on average, and 0.5 eV too high on germanium. Barriers for holes were 0.7 eV too high on average, and Al₂O₃'s and HfO₂'s on silicon 0.9 to 2.3 eV too high. Nine of the alloy channels weren't compared, SiGe among them. The channel's gap, which the barrier for electrons subtracts, is unchecked, as are the density, the permittivity and the bonds.", "properties": {}}, "caveats": ["The potential feels no long-range field, and it sets where the ions near the interface end up, and so the interface's dipole. Melting eight pairs again in r²SCAN moved their mean barriers by up to 0.7 eV, and the standard errors leave that out.", "A stack has a gap if r²SCAN gives it over 0.3 eV at its one k-point. The others are averaged in, and the mean is unsound if they are the majority.", "By our own rule, a cell is partly crystallised if its cations' strongest Bragg peak is over half a perfect crystal's. Glassy ones have 0.15 to 0.4 of it, and some lie between.", "The hybrid's gaps of these glasses can miss those of real films by about 2 eV either way. Silica's is 9.9 eV against a measured 8.9 (Afanas'ev and Stesmans, 2000)."], "this_stack": {"electron_barrier_ev": 2.42, "hole_barrier_ev": 2.903, "r2scan_gap_at_one_k_point_ev": 0.459}, "mean_of_all_stacks": {"electron_barrier_ev": 2.081, "hole_barrier_ev": 3.243, "percent_with_a_gap": 100.0}, "partly_crystallised": false, "strongest_bragg_peak_of_the_cations": 0.183, "mean_atom_of_the_channel_faces": {"bonds_to_insulator_anions": 2.0, "bonds_to_insulator_cations": 0.0, "bonds_along_the_face": 0.0, "share_with_under_four_bonds": 0.062}, "largest_force_left_ev_angstrom": 0.112, "quench_ps": 14.1, "structure_from_learned_potential": {"lattice_angstrom": [[11.106, 0.0, 0.0], [0.0, 11.106, 0.0], [0.0, 0.0, 31.946]], "sites_fractional": [["Si", 0.0286, 0.0055, 0.4413], ["Ge", 0.2345, 0.2271, 0.4424], ["Si", 0.0231, 0.5223, 0.4377], ["Ge", 0.2408, 0.7304, 0.4375], ["Si", 0.5332, 0.0129, 0.4311], ["Ge", 0.7333, 0.2383, 0.4319], ["Si", 0.5394, 0.5197, 0.4405], ["Ge", 0.7472, 0.7484, 0.4407], ["Si", 0.1235, 0.3732, 0.3954], ["Ge", 0.3799, 0.1235, 0.3942], ["Si", 0.1258, 0.873, 0.3928], ["Ge", 0.3897, 0.6193, 0.3952], ["Si", 0.625, 0.3841, 0.3896], ["Ge", 0.889, 0.1177, 0.3951], ["Si", 0.6307, 0.8672, 0.3894], ["Ge", 0.8798, 0.628, 0.3934], ["Si", 0.0043, 0.2498, 0.3499], ["Ge", 0.2492, 0.0014, 0.3493], ["Si", 0.0034, 0.7509, 0.3487], ["Ge", 0.2511, 0.4986, 0.3508], ["Si", 0.5008, 0.2521, 0.349], ["Ge", 0.7526, 0.0017, 0.3487], ["Si", 0.5017, 0.7478, 0.3483], ["Ge", 0.7533, 0.5048, 0.3476], ["Si", 0.1223, 0.125, 0.3042], ["Ge", 0.3778, 0.375, 0.3042], ["Si", 0.1223, 0.625, 0.3042], ["Ge", 0.3778, 0.875, 0.3042], ["Si", 0.6223, 0.125, 0.3042], ["Ge", 0.8778, 0.375, 0.3042], ["Si", 0.6223, 0.625, 0.3042], ["Ge", 0.8778, 0.875, 0.3042], ["Si", 0.0027, 0.0, 0.2607], ["Ge", 0.2472, 0.25, 0.2607], ["Si", 0.0027, 0.5, 0.2607], ["Ge", 0.2472, 0.75, 0.2607], ["Si", 0.5027, 0.0, 0.2607], ["Ge", 0.7472, 0.25, 0.2607], ["Si", 0.5027, 0.5, 0.2607], ["Ge", 0.7472, 0.75, 0.2607], ["Si", 0.1223, 0.375, 0.2173], ["Ge", 0.3778, 0.125, 0.2173], ["Si", 0.1223, 0.875, 0.2173], ["Ge", 0.3778, 0.625, 0.2173], ["Si", 0.6223, 0.375, 0.2173], ["Ge", 0.8778, 0.125, 0.2173], ["Si", 0.6223, 0.875, 0.2173], ["Ge", 0.8778, 0.625, 0.2173], ["Si", 0.0027, 0.25, 0.1738], ["Ge", 0.2472, 0.0, 0.1738], ["Si", 0.0027, 0.75, 0.1738], ["Ge", 0.2472, 0.5, 0.1738], ["Si", 0.5027, 0.25, 0.1738], ["Ge", 0.7472, 0.0, 0.1738], ["Si", 0.5027, 0.75, 0.1738], ["Ge", 0.7472, 0.5, 0.1738], ["Si", 0.1223, 0.125, 0.1304], ["Ge", 0.3778, 0.375, 0.1304], ["Si", 0.1223, 0.625, 0.1304], ["Ge", 0.3778, 0.875, 0.1304], ["Si", 0.6223, 0.125, 0.1304], ["Ge", 0.8778, 0.375, 0.1304], ["Si", 0.6223, 0.625, 0.1304], ["Ge", 0.8778, 0.875, 0.1304], ["Si", 0.9954, 0.0089, 0.0868], ["Ge", 0.2432, 0.2522, 0.0857], ["Si", 0.0033, 0.5003, 0.0852], ["Ge", 0.2409, 0.7574, 0.085], ["Si", 0.501, 0.0018, 0.0873], ["Ge", 0.7481, 0.2488, 0.0848], ["Si", 0.5025, 0.5005, 0.0887], ["Ge", 0.7522, 0.744, 0.0882], ["Si", 0.1132, 0.3715, 0.0398], ["Ge", 0.3799, 0.1292, 0.0431], ["Si", 0.1132, 0.8913, 0.0413], ["Ge", 0.3828, 0.6297, 0.0472], ["Si", 0.6143, 0.376, 0.0436], ["Ge", 0.8914, 0.1437, 0.0385], ["Si", 0.6242, 0.8706, 0.0489], ["Ge", 0.8845, 0.6299, 0.0407], ["Si", 0.028, 0.2558, 0.9774], ["Ge", 0.2241, 0.0408, 0.9978], ["Si", 0.9864, 0.7791, 0.9962], ["Ge", 0.2735, 0.4892, 0.004], ["Si", 0.4837, 0.2668, 0.9985], ["Ge", 0.7663, 0.9796, 0.0074], ["Si", 0.5148, 0.7416, 0.0046], ["Ge", 0.7201, 0.5246, 0.002], ["Y", 0.7676, 0.4364, 0.6182], ["O", 0.3761, 0.8604, 0.6226], ["O", 0.6114, 0.8172, 0.9016], ["O", 0.5856, 0.14, 0.5455], ["O", 0.2334, 0.4342, 0.8621], ["O", 0.5476, 0.1977, 0.9599], ["O", 0.8836, 0.8035, 0.7245], ["O", 0.3965, 0.7661, 0.7887], ["Y", 0.4929, 0.8872, 0.7446], ["O", 0.1536, 0.7344, 0.8718], ["Y", 0.5822, 0.4337, 0.8007], ["Y", 0.6045, 0.6123, 0.9073], ["O", 0.0381, 0.2055, 0.633], ["Y", 0.2744, 0.7458, 0.9243], ["O", 0.8857, 0.7227, 0.8235], ["Y", 0.4946, 0.9887, 0.9337], ["O", 0.8313, 0.2646, 0.7361], ["O", 0.0903, 0.0283, 0.8934], ["O", 0.4648, 0.492, 0.6474], ["O", 0.2102, 0.406, 0.6162], ["O", 0.0516, 0.7232, 0.9549], ["O", 0.8277, 0.7174, 0.9135], ["Y", 0.2339, 0.2654, 0.5583], ["Y", 0.3593, 0.5894, 0.7411], ["O", 0.2889, 0.2248, 0.7691], ["Al", 0.8065, 0.5859, 0.8277], ["O", 0.1615, 0.606, 0.7767], ["Y", 0.7065, 0.0494, 0.5983], ["O", 0.2555, 0.5439, 0.9518], ["O", 0.434, 0.2644, 0.6902], ["Al", 0.9458, 0.0942, 0.9061], ["O", 0.2889, 0.7686, 0.4866], ["Al", 0.1616, 0.1162, 0.646], ["O", 0.7553, 0.486, 0.9491], ["O", 0.6466, 0.8944, 0.792], ["O", 0.4952, 0.4349, 0.4771], ["O", 0.034, 0.2504, 0.5486], ["O", 0.9645, 0.4709, 0.4795], ["O", 0.4352, 0.739, 0.7004], ["O", 0.7026, 0.6218, 0.6328], ["Al", 0.9505, 0.1779, 0.5884], ["O", 0.3759, 0.3621, 0.983], ["O", 0.4072, 0.3704, 0.5689], ["O", 0.6089, 0.6412, 0.9835], ["O", 0.5197, 0.0706, 0.6347], ["O", 0.6531, 0.5899, 0.8432], ["O", 0.7921, 0.1051, 0.6612], ["O", 0.1259, 0.6198, 0.4492], ["Y", 0.8528, 0.8867, 0.7821], ["O", 0.6247, 0.1227, 0.4416], ["Y", 0.1554, 0.0417, 0.7375], ["Al", 0.5289, 0.3961, 0.6855], ["O", 0.1585, 0.1813, 0.975], ["O", 0.4792, 0.4358, 0.8898], ["O", 0.5749, 0.0556, 0.8736], ["Al", 0.8741, 0.3263, 0.8443], ["O", 0.4403, 0.8053, 0.9675], ["O", 0.1226, 0.9775, 0.6677], ["Al", 0.2575, 0.0437, 0.8944], ["O", 0.7443, 0.8721, 0.6347], ["Y", 0.5498, 0.2505, 0.8892], ["Y", 0.5115, 0.6911, 0.6316], ["Y", 0.5033, 0.8467, 0.8433], ["O", 0.2718, 0.9741, 0.9502], ["O", 0.4109, 0.9679, 0.5525], ["Y", 0.9668, 0.8722, 0.5452], ["Y", 0.0796, 0.38, 0.6655], ["Al", 0.3633, 0.1496, 0.8093], ["O", 0.3949, 0.5077, 0.8052], ["O", 0.1712, 0.8426, 0.7406], ["O", 0.5159, 0.7017, 0.5644], ["O", 0.9556, 0.0357, 0.7298], ["O", 0.7447, 0.289, 0.4841], ["Al", 0.0748, 0.0863, 0.8351], ["Y", 0.3282, 0.7799, 0.5517], ["Y", 0.9318, 0.5457, 0.9272], ["Y", 0.8769, 0.3617, 0.5247], ["O", 0.2721, 0.1123, 0.6072], ["O", 0.1736, 0.652, 0.6745], ["Al", 0.3017, 0.2825, 0.719], ["O", 0.9299, 0.173, 0.9525], ["O", 0.9765, 0.9382, 0.4813], ["Y", 0.6324, 0.1006, 0.8069], ["Al", 0.5457, 0.9978, 0.5251], ["O", 0.3507, 0.1743, 0.9079], ["Al", 0.3533, 0.472, 0.6066], ["O", 0.7732, 0.5015, 0.7807], ["O", 0.6302, 0.6256, 0.4591], ["O", 0.9728, 0.4769, 0.7179], ["O", 0.1895, 0.2026, 0.6922], ["O", 0.6825, 0.9672, 0.9594], ["Y", 0.2625, 0.8298, 0.6755], ["Al", 0.4844, 0.1109, 0.6865], ["Y", 0.0247, 0.6719, 0.7175], ["O", 0.872, 0.8667, 0.9838], ["Y", 0.2503, 0.3447, 0.9225], ["O", 0.6087, 0.1169, 0.7231], ["O", 0.857, 0.9644, 0.8987], ["O", 0.963, 0.3646, 0.7986], ["O", 0.9565, 0.7393, 0.6465], ["Al", 0.8778, 0.4123, 0.7543], ["O", 0.9595, 0.1967, 0.8633], ["O", 0.7136, 0.4606, 0.5521], ["O", 0.2413, 0.4252, 0.7252], ["O", 0.8822, 0.4814, 0.8653], ["O", 0.0641, 0.1609, 0.7857], ["O", 0.0501, 0.374, 0.9462], ["Y", 0.9829, 0.8198, 0.8761], ["Al", 0.9183, 0.1526, 0.7639], ["Y", 0.0982, 0.6305, 0.6096], ["O", 0.4868, 0.2476, 0.8212], ["O", 0.7153, 0.295, 0.8423], ["O", 0.237, 0.103, 0.8403], ["O", 0.6715, 0.3361, 0.673], ["O", 0.3084, 0.6221, 0.5979], ["O", 0.499, 0.9546, 0.475], ["O", 0.3741, 0.0075, 0.706], ["Al", 0.3716, 0.519, 0.8592], ["O", 0.3542, 0.9136, 0.8835], ["Al", 0.3984, 0.0105, 0.6045], ["O", 0.0415, 0.9302, 0.8185], ["Y", 0.1658, 0.4116, 0.7937], ["Y", 0.2024, 0.7784, 0.8053], ["Al", 0.7543, 0.8626, 0.9229], ["Y", 0.6765, 0.7083, 0.5314], ["Y", 0.9081, 0.9411, 0.6701], ["O", 0.4402, 0.0162, 0.7962], ["O", 0.8106, 0.2514, 0.5856], ["O", 0.4109, 0.6626, 0.8813], ["Y", 0.5678, 0.3314, 0.5288], ["O", 0.9591, 0.4765, 0.622], ["O", 0.1266, 0.7868, 0.5691], ["O", 0.8481, 0.7248, 0.5669], ["O", 0.52, 0.4651, 0.7348], ["Al", 0.8117, 0.7335, 0.6219], ["O", 0.9202, 0.0209, 0.587], ["O", 0.2779, 0.2623, 0.493], ["O", 0.6685, 0.9087, 0.5433], ["O", 0.8216, 0.0816, 0.7982], ["Al", 0.7283, 0.2009, 0.6968], ["O", 0.1244, 0.1099, 0.4533]]}, "structure_after_r2scan": {"lattice_angstrom": [[11.106, 0.0, 0.0], [0.0, 11.106, 0.0], [0.0, 0.0, 31.946]], "sites_fractional": [["Si", 0.0278, 0.0066, 0.4399], ["Ge", 0.2345, 0.2281, 0.4425], ["Si", 0.0215, 0.5218, 0.4363], ["Ge", 0.2381, 0.7327, 0.4369], ["Si", 0.5339, 0.0123, 0.4305], ["Ge", 0.7322, 0.2408, 0.4318], ["Si", 0.5379, 0.5176, 0.4395], ["Ge", 0.7459, 0.7479, 0.4428], ["Si", 0.1248, 0.3727, 0.3945], ["Ge", 0.3788, 0.1238, 0.3934], ["Si", 0.1249, 0.8735, 0.3916], ["Ge", 0.3883, 0.6209, 0.3946], ["Si", 0.6256, 0.3844, 0.3886], ["Ge", 0.8869, 0.1195, 0.3946], ["Si", 0.6326, 0.8648, 0.3893], ["Ge", 0.8764, 0.6302, 0.3928], ["Si", 0.0042, 0.2499, 0.3498], ["Ge", 0.2487, 0.0011, 0.3489], ["Si", 0.0023, 0.7503, 0.3487], ["Ge", 0.251, 0.4989, 0.3507], ["Si", 0.5006, 0.252, 0.3491], ["Ge", 0.7516, 0.0012, 0.3489], ["Si", 0.5021, 0.7487, 0.3483], ["Ge", 0.7535, 0.5053, 0.3473], ["Si", 0.1223, 0.125, 0.3042], ["Ge", 0.3778, 0.375, 0.3042], ["Si", 0.1223, 0.625, 0.3042], ["Ge", 0.3778, 0.875, 0.3042], ["Si", 0.6223, 0.125, 0.3042], ["Ge", 0.8778, 0.375, 0.3042], ["Si", 0.6223, 0.625, 0.3042], ["Ge", 0.8778, 0.875, 0.3042], ["Si", 0.0027, 0.0, 0.2607], ["Ge", 0.2472, 0.25, 0.2607], ["Si", 0.0027, 0.5, 0.2607], ["Ge", 0.2472, 0.75, 0.2607], ["Si", 0.5027, 0.0, 0.2607], ["Ge", 0.7472, 0.25, 0.2607], ["Si", 0.5027, 0.5, 0.2607], ["Ge", 0.7472, 0.75, 0.2607], ["Si", 0.1223, 0.375, 0.2173], ["Ge", 0.3778, 0.125, 0.2173], ["Si", 0.1223, 0.875, 0.2173], ["Ge", 0.3778, 0.625, 0.2173], ["Si", 0.6223, 0.375, 0.2173], ["Ge", 0.8778, 0.125, 0.2173], ["Si", 0.6223, 0.875, 0.2173], ["Ge", 0.8778, 0.625, 0.2173], ["Si", 0.0027, 0.25, 0.1738], ["Ge", 0.2472, 0.0, 0.1738], ["Si", 0.0027, 0.75, 0.1738], ["Ge", 0.2472, 0.5, 0.1738], ["Si", 0.5027, 0.25, 0.1738], ["Ge", 0.7472, 0.0, 0.1738], ["Si", 0.5027, 0.75, 0.1738], ["Ge", 0.7472, 0.5, 0.1738], ["Si", 0.1223, 0.125, 0.1304], ["Ge", 0.3778, 0.375, 0.1304], ["Si", 0.1223, 0.625, 0.1304], ["Ge", 0.3778, 0.875, 0.1304], ["Si", 0.6223, 0.125, 0.1304], ["Ge", 0.8778, 0.375, 0.1304], ["Si", 0.6223, 0.625, 0.1304], ["Ge", 0.8778, 0.875, 0.1304], ["Si", 0.9944, 0.0083, 0.0861], ["Ge", 0.2416, 0.2534, 0.0858], ["Si", 0.0032, 0.5001, 0.0849], ["Ge", 0.2402, 0.7572, 0.0854], ["Si", 0.4995, 0.0017, 0.0872], ["Ge", 0.7465, 0.2497, 0.0848], ["Si", 0.501, 0.5003, 0.0886], ["Ge", 0.7507, 0.7449, 0.0879], ["Si", 0.1121, 0.3708, 0.039], ["Ge", 0.3754, 0.1269, 0.0428], ["Si", 0.1104, 0.8869, 0.0405], ["Ge", 0.3799, 0.6289, 0.047], ["Si", 0.6103, 0.3732, 0.0427], ["Ge", 0.8854, 0.1408, 0.0375], ["Si", 0.6201, 0.8693, 0.0482], ["Ge", 0.8812, 0.6278, 0.0396], ["Si", 0.014, 0.2469, 0.9793], ["Ge", 0.2191, 0.0375, 0.9973], ["Si", 0.9808, 0.7768, 0.9948], ["Ge", 0.2711, 0.4875, 0.0035], ["Si", 0.4771, 0.2641, 0.9977], ["Ge", 0.7624, 0.9763, 0.0064], ["Si", 0.5109, 0.7394, 0.0042], ["Ge", 0.7145, 0.5223, 0.0015], ["Y", 0.7608, 0.4364, 0.618], ["O", 0.3689, 0.8596, 0.6215], ["O", 0.6049, 0.8153, 0.9012], ["O", 0.5819, 0.1385, 0.5442], ["O", 0.227, 0.4305, 0.8644], ["O", 0.5373, 0.1939, 0.9586], ["O", 0.8781, 0.8027, 0.7242], ["O", 0.3889, 0.7601, 0.7878], ["Y", 0.4846, 0.8833, 0.7444], ["O", 0.1492, 0.7303, 0.8705], ["Y", 0.5724, 0.4312, 0.8028], ["Y", 0.6018, 0.6096, 0.9064], ["O", 0.0343, 0.2059, 0.6305], ["Y", 0.268, 0.7422, 0.9237], ["O", 0.8828, 0.7152, 0.8227], ["Y", 0.4898, 0.9817, 0.9331], ["O", 0.8261, 0.2609, 0.7355], ["O", 0.0834, 0.0236, 0.8927], ["O", 0.4586, 0.4895, 0.6475], ["O", 0.2019, 0.4083, 0.6151], ["O", 0.0437, 0.7225, 0.9526], ["O", 0.8181, 0.7117, 0.9128], ["Y", 0.227, 0.2652, 0.5586], ["Y", 0.3526, 0.5871, 0.741], ["O", 0.2817, 0.2106, 0.767], ["Al", 0.7999, 0.581, 0.8271], ["O", 0.1516, 0.6061, 0.7756], ["Y", 0.7025, 0.0475, 0.5977], ["O", 0.2478, 0.5402, 0.9513], ["O", 0.4262, 0.2623, 0.6894], ["Al", 0.938, 0.0879, 0.9051], ["O", 0.2867, 0.7691, 0.486], ["Al", 0.155, 0.115, 0.6449], ["O", 0.7459, 0.4825, 0.9483], ["O", 0.6385, 0.8883, 0.7912], ["O", 0.4913, 0.4324, 0.4756], ["O", 0.0279, 0.2533, 0.5465], ["O", 0.961, 0.4711, 0.4777], ["O", 0.4274, 0.7359, 0.6993], ["O", 0.695, 0.6233, 0.6298], ["Al", 0.9447, 0.1802, 0.5865], ["O", 0.3711, 0.3598, 0.9813], ["O", 0.4003, 0.3708, 0.5686], ["O", 0.6052, 0.6397, 0.983], ["O", 0.5138, 0.0695, 0.6336], ["O", 0.6468, 0.5943, 0.8414], ["O", 0.7875, 0.1051, 0.6599], ["O", 0.1233, 0.6212, 0.4462], ["Y", 0.8437, 0.8798, 0.7826], ["O", 0.6237, 0.1244, 0.4379], ["Y", 0.1499, 0.0419, 0.7368], ["Al", 0.5219, 0.3935, 0.6861], ["O", 0.147, 0.174, 0.9748], ["O", 0.4877, 0.4361, 0.8835], ["O", 0.5663, 0.0513, 0.8728], ["Al", 0.8668, 0.3213, 0.8435], ["O", 0.4351, 0.8005, 0.9667], ["O", 0.117, 0.9758, 0.666], ["Al", 0.2504, 0.0393, 0.8938], ["O", 0.7424, 0.8726, 0.6331], ["Y", 0.5379, 0.2453, 0.8886], ["Y", 0.5021, 0.6894, 0.6315], ["Y", 0.4968, 0.8412, 0.8427], ["O", 0.2664, 0.9717, 0.9495], ["O", 0.4045, 0.9675, 0.5515], ["Y", 0.9604, 0.8715, 0.5439], ["Y", 0.0729, 0.3786, 0.6653], ["Al", 0.3552, 0.142, 0.8086], ["O", 0.3787, 0.5019, 0.8051], ["O", 0.1675, 0.8431, 0.7398], ["O", 0.5072, 0.7008, 0.564], ["O", 0.9517, 0.0353, 0.7278], ["O", 0.7405, 0.2906, 0.4838], ["Al", 0.067, 0.0794, 0.8346], ["Y", 0.3215, 0.779, 0.5521], ["Y", 0.9229, 0.5384, 0.9277], ["Y", 0.8715, 0.3674, 0.5247], ["O", 0.266, 0.1115, 0.606], ["O", 0.1662, 0.6493, 0.6744], ["Al", 0.2943, 0.2792, 0.7189], ["O", 0.9203, 0.1653, 0.9512], ["O", 0.9761, 0.9391, 0.4798], ["Y", 0.6249, 0.0964, 0.8069], ["Al", 0.5414, 0.9947, 0.5253], ["O", 0.3374, 0.1748, 0.9063], ["Al", 0.3469, 0.471, 0.607], ["O", 0.7655, 0.4955, 0.7807], ["O", 0.6278, 0.6236, 0.4581], ["O", 0.9629, 0.4744, 0.7167], ["O", 0.1819, 0.2029, 0.6906], ["O", 0.6781, 0.9656, 0.9583], ["Y", 0.2556, 0.8283, 0.6752], ["Al", 0.4782, 0.1091, 0.6857], ["Y", 0.017, 0.6689, 0.7174], ["O", 0.868, 0.8657, 0.9815], ["Y", 0.2315, 0.3382, 0.9247], ["O", 0.603, 0.1153, 0.7215], ["O", 0.8499, 0.9579, 0.8963], ["O", 0.9587, 0.3635, 0.7985], ["O", 0.9504, 0.7373, 0.6462], ["Al", 0.8718, 0.4082, 0.7543], ["O", 0.9513, 0.191, 0.8623], ["O", 0.7059, 0.4648, 0.5512], ["O", 0.2341, 0.4215, 0.7262], ["O", 0.8717, 0.4757, 0.8653], ["O", 0.0551, 0.1544, 0.7856], ["O", 0.0338, 0.3672, 0.9477], ["Y", 0.9765, 0.8114, 0.8761], ["Al", 0.911, 0.1465, 0.763], ["Y", 0.092, 0.629, 0.6095], ["O", 0.4767, 0.2416, 0.8205], ["O", 0.7079, 0.2889, 0.8401], ["O", 0.2297, 0.0923, 0.8389], ["O", 0.6649, 0.335, 0.6725], ["O", 0.3038, 0.6219, 0.5985], ["O", 0.4992, 0.9561, 0.4743], ["O", 0.3685, 0.0045, 0.7045], ["Al", 0.3649, 0.5148, 0.8597], ["O", 0.3481, 0.9095, 0.883], ["Al", 0.3924, 0.0097, 0.6038], ["O", 0.0325, 0.9234, 0.8183], ["Y", 0.1623, 0.4158, 0.7951], ["Y", 0.1948, 0.7778, 0.8047], ["Al", 0.7485, 0.8589, 0.9224], ["Y", 0.6705, 0.699, 0.5332], ["Y", 0.9037, 0.94, 0.6698], ["O", 0.4339, 0.0096, 0.7959], ["O", 0.8054, 0.2556, 0.5841], ["O", 0.4043, 0.6581, 0.8815], ["Y", 0.5604, 0.3299, 0.5287], ["O", 0.9519, 0.4753, 0.6208], ["O", 0.1192, 0.7833, 0.5678], ["O", 0.8451, 0.7229, 0.5662], ["O", 0.512, 0.4614, 0.7355], ["Al", 0.8071, 0.7332, 0.6209], ["O", 0.9145, 0.0238, 0.584], ["O", 0.2786, 0.2587, 0.4933], ["O", 0.6623, 0.9046, 0.5437], ["O", 0.8129, 0.0742, 0.7963], ["Al", 0.7228, 0.1991, 0.6961], ["O", 0.1241, 0.1112, 0.4503]]}, "definitions": "The barrier for holes is the channel's valence edge less the insulator's, and that for electrons is the insulator's conduction edge less the channel's. By our own rule, the glass's valence edge passes over one filled level for every 20 anions, which in oxides usually puts it 0.2 to 0.7 eV under the highest, and with nitrogen can put it further. Its conduction edge passes over up to as many empty levels that are spread over fewer than ten atoms.", "run_times": ["r²SCAN and HSE06 on the channel's crystal in our DFT code (8 atoms): 40 s on 16 vCPUs (AMD EPYC).", "melt, quench and vibrations of the glass with PET-MAD, 6 runs (105 atoms): 1,989 to 2,184 s each on 4 vCPUs (AMD EPYC).", "r²SCAN relaxation of the glass in our DFT code, 6 runs (105 atoms): 94 to 702 s each on 16 vCPUs (AMD EPYC, Intel Xeon).", "levels of the glass in our DFT code, once with HSE06 and twice with dielectric-dependent PBE0, 6 runs (105 atoms): 182 to 399 s each on 16 vCPUs (AMD EPYC, Intel Xeon).", "melt and quench of the insulator on the channel with PET-MAD, 10 runs (229 atoms): 606 to 3,458 s each on 16 vCPUs (AMD EPYC, Intel Xeon).", "r²SCAN relaxation of the stack in our DFT code, 10 runs (229 atoms): 136 to 400 s each on 16 vCPUs (AMD EPYC, Intel Xeon)."]}